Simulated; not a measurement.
{"formula": "BaRh3Cu2", "space_group": "P6/mmm", "property": "magnetic ground state among collinear orders", "method": {"name": "r²SCAN", "program": "dft", "known_error": "On metals with no moment on V to Ni or in an f shell in our tests, it told rightly whether a magnet has a net moment or is an antiferromagnet in 4 of 7, gave moments to 7 of 18 that have no magnetic order, and made weak magnets' moments several times too large. Its competing phases and elements may have used any of our builds. Put on one zero, their energies agreed within 0.13 meV per atom in nine of ten, but about one magnetic run in fifty ended in another state."}, "notes": ["The moments are spins alone, and a site's is that within a sphere whose radius is about 0.4 of its atom's shortest bond.", "r²SCAN can give a metal moments that are too large, or that the real one lacks, and can choose the wrong order."], "caution": "Some of these results are doubtful; see the notes after them.", "structure": {"cell": {"a": 5.422, "c": 4.088}, "sites": [["Ba", "1a", 0, 0, 0], ["Rh", "3g", 0.5, 0, 0.5], ["Cu", "2c", "1/3", "2/3", 0]], "relaxed_in": "r²SCAN", "starting_structure": "a calculated one from the Alexandria database"}, "values": {"magnetic_order": "antiferromagnetic", "kind_of_order_is_decided_in_this_method": true, "net_moment_μB_per_formula_unit": 0.0, "site_moments_μB": {"Rh": [0.48, -0.48]}, "list_of_orders": [{"order": "the ground state's order (spins opposed in all of the Rh–Rh pairs at 4.10 Å)", "energy_meV_per_magnetic_atom": -21}, {"order": "parallel spins", "energy_meV_per_magnetic_atom": 0}, {"order": "no moments", "energy_meV_per_magnetic_atom": 4.9}]}, "ground_state": {"method": "r²SCAN", "program": "dft", "energy_above_hull_meV_per_atom": 46}, "notes_on_the_results": {"notes": ["By their coarse meshes of k-points, the list's energies can be several meV off.", "Spins are parallel out to 2.71 Å, and opposed in all of the Rh–Rh pairs at 4.09 Å and in none at 4.70 Å. The spins form alternating (001) layers, 4.1 Å apart.", "This is the lowest state found from nine collinear starts. The list's distances and energies, per Rh, are from rougher runs with fewer k-points, on the structure relaxed from parallel spins. With the two compared states relaxed and with the full k-points, this state lies 25 meV per Rh below parallel spins.", "The ground state leaves out spin–orbit coupling, which is strong on Rh, and can change or remove the moments, and with them the order and any gap."]}}